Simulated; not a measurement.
{"formula": "Ho2Cu2O5", "space_group": "Pna2_1", "property": "electric field gradients and quadrupole couplings", "method": {"name": "r²SCAN+U (U = 3 eV on Cu)", "program": "our DFT code", "known_error": "In our tests on 74 crystals, none a known magnet or with a U, 83 quadrupole couplings lay typically 10% from the measured ones, but small ones can be far off, and in four salts with nearly degenerate d orbitals Fe's Mössbauer splittings were mostly 1.6 to 3 times too large."}, "notes": ["The gradients are for atoms at rest. Vzz is the tensor's principal value of largest size. A coupling is the size of eQVzz/h, for the isotope's tabulated quadrupole moment Q (Stone, IAEA, INDC(NDS)-0833, 2021). A site's number counts its element's sites in the structure's order.", "The gradients are those of the magnetic state, whose order, uneven filling of the orbitals or slight distortion can give a site a gradient or an asymmetry that the structure's symmetry forbids. Where it makes a site's atoms differ, the largest is given. An NQR line leaves out the hyperfine field of that order, which would split it.", "Any hyperfine field from the 4f moments of Ho is left out.", "The remaining notes are on the crystal's structure and ground state.", "Ho is calculated as trivalent, with its 4f electrons held in the core, so their moment and levels are left out. Its PAW file is pslibrary's, regenerated with an added f projector that was set by agreement with VASP.", "In our tests on ten oxides and oxychlorides of divalent Cu, the gap in r²SCAN with a U missed measured ones by 0.4 eV on average, and was from 1.0 too narrow to 0.4 too wide.", "r²SCAN+U can choose the wrong magnetic order, or give one to a crystal that really has none."], "caution": "The crystal's structure or ground state is in some doubt; see the notes after the results.", "structure": {"cell": {"a": 10.77, "b": 3.469, "c": 12.42}, "sites": [["Ho", "4a", 0.043, 0.2201, 0], ["Ho", "4a", 0.2073, 0.2196, 0.3295], ["Cu", "4a", 0.0112, 0.3407, 0.7165], ["Cu", "4a", 0.2383, 0.1552, 0.6135], ["O", "4a", 0.0721, 0.278, 0.5666], ["O", "4a", 0.0755, 0.7256, 0.3556], ["O", "4a", 0.1248, 0.331, 0.1648], ["O", "4a", 0.1748, 0.7225, 0.9746], ["O", "4a", 0.1773, 0.2165, 0.7639]], "relaxed_in": "r²SCAN+U (U = 3 eV on Cu)", "starting_structure": "a measured one from the Crystallography Open Database"}, "values": {"sites": {"Ho1": {"Vzz_1e21_V_per_m2": null}, "Ho2": {"Vzz_1e21_V_per_m2": null}, "Cu1": {"Vzz_1e21_V_per_m2": -9.36, "asymmetry": 0.22, "Vzz_axis": "at 76° to its shortest bond (to O)", "isotope": "63Cu", "quadrupole_coupling_size_MHz": 49.8, "highest_NQR_line_MHz": 25.1}, "Cu2": {"Vzz_1e21_V_per_m2": -9.17, "asymmetry": 0.23, "Vzz_axis": "at 76° to its shortest bond (to O)", "isotope": "63Cu", "quadrupole_coupling_size_MHz": 48.8, "highest_NQR_line_MHz": 24.6}, "O1": {"Vzz_1e21_V_per_m2": -4.24, "asymmetry": 0.31, "isotope": "17O", "quadrupole_coupling_size_MHz": 2.62, "highest_NQR_line_MHz": 0.772}, "O2": {"Vzz_1e21_V_per_m2": 5.04, "asymmetry": 0.42, "isotope": "17O", "quadrupole_coupling_size_MHz": 3.12, "highest_NQR_line_MHz": 0.906}, "O3": {"Vzz_1e21_V_per_m2": -6.8, "asymmetry": 0.47, "isotope": "17O", "quadrupole_coupling_size_MHz": 4.21, "highest_NQR_line_MHz": 1.21}, "O4": {"Vzz_1e21_V_per_m2": 5.04, "asymmetry": 0.45, "isotope": "17O", "quadrupole_coupling_size_MHz": 3.12, "highest_NQR_line_MHz": 0.903}, "O5": {"Vzz_1e21_V_per_m2": -4.14, "asymmetry": 0.31, "isotope": "17O", "quadrupole_coupling_size_MHz": 2.56, "highest_NQR_line_MHz": 0.755}}}, "ground_state": {"method": "r²SCAN+U", "program": "our DFT code", "energy_above_hull_meV_per_atom": 20, "magnetic_order_without_4f_moments": "antiferromagnetic", "kind_of_order_is_decided_in_this_method": false}, "notes_on_the_results": {"notes": ["In 10²¹ V/m², Vzz comes out as +17.3 (asymmetry 0.11) at Ho1 and +18.1 (asymmetry 0.31) at Ho2. That isn't given as a value, since the 4f electrons are frozen as a round shell, which leaves out their own gradient.", "By Löwdin's projections, Cu1's d orbitals hold 9.31 electrons, and dxy + dx²−y² − (dxz + dyz)/2 − dz² is −0.59, with z along the axis of Vzz; Cu2's d orbitals hold 9.31 electrons, and dxy + dx²−y² − (dxz + dyz)/2 − dz² is −0.59, with z along the axis of Vzz. These counts move charge from anions to cations, so they compare only between sites with like neighbours, and to about 0.03 electron. A positive imbalance makes Vzz more positive, but uneven p orbitals, which aren't counted, often outweigh it.", "The remaining notes are on the crystal's structure and ground state.", "The magnetic order is undecided, since the lowest states are too close to rank with confidence.", "The gap depends on the order: in r²SCAN+U and on the same k-points, another state, with a net moment of 2.0 μB per formula unit, has a gap that is 0.15 eV narrower.", "The electrons with a U may settle in several states, and this is the lowest that a search found in this cell."]}, "run_times": {"this_property": ["Our DFT code, r²SCAN+U single point with electric field gradients (36 atoms, 108 k-points, spin-polarised): 2.2 min on 16 vCPUs (AMD EPYC).", "Our DFT code, r²SCAN+U single point (36 atoms, 108 k-points, spin-polarised): 2.7 min on 16 vCPUs (AMD EPYC).", "Together these used 77 vCPU-minutes."]}}